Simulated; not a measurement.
{"material": "amorphous Ge₄₀Zr₄₀Hf₂₀ oxide", "family": "optical oxide films and glasses", "design": {"base": "Hf", "second": "Ge", "second_percent": 40, "third": "Zr", "third_percent": 40, "fourth": null, "fourth_percent": 0}, "nominal_atomic_percent": {"Ge": 13.33, "Hf": 6.67, "O": 66.67, "Zr": 13.33}, "method": "One cell of this glass, which learned potentials quenched from the melt and DFT then relaxed. One cell's values scatter about the glass's. Springs kept the hot anions from pairing. So fast a quench leaves more disorder than a real glass has, and the composition may really crystallise or unmix. VASP then calculated the cells in r²SCAN+rVV10 at one k-point, without spin. A cell counts as relaxed if no force is over 0.15 eV/Å. A learned potential proposes how the ions follow a strain or a field, and directions in which it slides are pinned. That can leave one cell's modulus a fifth too high. The moduli are Voigt's averages, an upper bound. Neighbours are counted within 1.32 times the cation's usual distance to its three nearest anions, and their means are over the cations. The mean bond length averages each kind of bond's median. The formation energy is from the elements' crystals and molecules, whose runs had their own cutoff and k-meshes, with no correction. The electrons' responses are plain r²SCAN's. The spectrum is of independent electrons on a finer mesh, with the empty bands raised by HSE06's shift. Tauc's line is fitted where α is 30,000 to 200,000 per cm, and no gap is given where it ends well below the cells' lowest transitions. The index is at 633 nm, from ε∞ in a finite field, with that spectrum's dispersion.", "check_against_measurements": {"summary": "Against measurements on dense films and bulk glasses of oxides and oxynitrides, this method's mean error, and its root-mean-square error in a change, were: density 1% low and 5% (45 cases); Young's modulus 18% low and 21% (29 cases); index 1% high and 3% (34 cases); dielectric constant κ 3% low and 37% (76 cases); Tauc gap 13% low and 23% (31 cases, and 1 with no value). Over amorphous materials of all sorts, they were 1% high and 2% for 50 bond lengths, and 1% high and 13% for 53 coordination numbers. No formation energy or thermal conductivity was compared.", "properties": {"density": {"bar": "met", "least_change_taken_as_resolved": "12%"}, "Young's modulus": {"bar": "missed, with an error in a change of 21% (23% among films), against a bar of 11% and 64% for predicting no change", "least_change_taken_as_resolved": "26%"}, "refractive index": {"bar": "missed, with an error in a change of 4.1% among films, against a bar of 3.5% and 19% for predicting no change", "least_change_taken_as_resolved": "7%"}, "dielectric constant κ": {"bar": "missed, with an error in a change of 37% (45% among films), against a bar of 15% and 90% for predicting no change", "least_change_taken_as_resolved": "57%"}, "Tauc gap": {"bar": "missed, with an error in a change of 23%, against a bar of 9% and 39% for predicting no change", "least_change_taken_as_resolved": "26%"}, "mean bond length": {"bar": "missed, with an error in a change of 2.7% among films, against a bar of 2% and 22% for predicting no change", "least_change_taken_as_resolved": "4%"}, "mean coordination number": {"bar": "missed, with an error in a change of 13% (15% among films), against a bar of 10% and 69% for predicting no change", "least_change_taken_as_resolved": "17%"}}}, "known_limit": "In the comparison with measurements, five of nine films with much La or Zr had a calculated κ of 1.6 to 1.8 times the measured one, though two of LaLuO₃ had a third too little. So a rise in κ that comes from adding either may not be real.", "atoms_in_the_cell": {"Ge": 13, "Hf": 6, "O": 64, "Zr": 13}, "density_g_per_cm3": 5.907, "youngs_modulus_gpa": 119.325, "mean_coordination": 5.656, "mean_bond_length_angstrom": 2.027, "formation_energy_ev_per_atom": -2.887, "static_dielectric_constant": 15.566, "refractive_index": 2.022, "tauc_gap_ev": 5.101, "bulk_modulus_gpa": 90.842, "shear_modulus_gpa": 46.572, "electronic_dielectric_constant": 3.971, "hse06_gap_between_levels_at_gamma_ev": 4.756, "failures": [], "structure_from_the_learned_potential": {"cubic_cell_side_angstrom": 10.607, "positions_angstrom": {"Ge": [[3.346, 10.427, 6.104], [7.51, 7.942, 8.056], [8.834, 8.169, 1.057], [3.225, 2.793, 2.254], [10.506, 5.32, 6.975], [1.654, 7.626, 3.453], [10.358, 7.578, 9.123], [1.632, 2.537, 6.158], [7.144, 10.601, 6.032], [10.221, 4.16, 4.247], [3.439, 5.838, 9.936], [6.542, 6.184, 10.562], [6.868, 3.229, 8.585]], "Hf": [[5.403, 10.578, 8.778], [3.7, 2.634, 8.547], [8.602, 1.614, 3.146], [9.04, 0.659, 9.99], [5.71, 10.021, 3.501], [9.129, 2.144, 6.79]], "O": [[6.022, 0.923, 4.919], [8.697, 0.516, 5.329], [2.061, 6.456, 0.156], [8.96, 2.972, 4.702], [3.13, 3.43, 6.629], [2.234, 1.366, 2.177], [4.345, 2.92, 3.643], [0.574, 0.691, 10.284], [1.169, 8.452, 8.613], [3.656, 0.802, 9.648], [9.612, 0.748, 8.123], [8.945, 8.657, 8.785], [0.109, 3.582, 7.131], [3.599, 9.492, 7.676], [0.292, 1.41, 5.909], [10.187, 4.5, 10.579], [7.942, 3.951, 7.325], [1.757, 9.549, 6.081], [5.643, 2.119, 9.387], [3.237, 4.149, 9.661], [9.711, 6.161, 8.296], [4.255, 9.466, 4.876], [4.964, 9.021, 9.882], [1.216, 3.631, 4.685], [7.167, 1.415, 7.206], [9.509, 9.756, 0.824], [5.531, 8.238, 2.638], [7.224, 5.422, 1.534], [9.72, 5.548, 5.329], [4.755, 10.595, 1.756], [2.551, 7.202, 4.897], [9.784, 4.245, 2.554], [4.568, 2.789, 1.124], [2.297, 9.542, 0.518], [0.527, 6.422, 2.999], [7.207, 0.339, 2.488], [6.519, 6.646, 8.702], [3.104, 7.684, 2.496], [7.356, 7.77, 0.213], [2.862, 1.315, 5.225], [7.724, 7.013, 6.578], [2.149, 4.09, 1.891], [7.082, 9.134, 4.849], [7.007, 0.182, 10.165], [1.021, 9.241, 3.291], [5.381, 3.785, 7.565], [4.424, 5.46, 3.086], [9.806, 8.521, 5.491], [7.083, 2.86, 2.172], [10.315, 0.654, 3.255], [6.654, 6.197, 4.364], [8.724, 7.832, 2.729], [4.57, 1.042, 7.085], [6.688, 9.454, 7.468], [9.216, 1.849, 1.191], [6.898, 4.491, 9.964], [1.414, 6.101, 7.027], [4.815, 6.419, 0.361], [6.21, 3.904, 5.091], [4.698, 6.62, 6.126], [1.996, 1.576, 7.902], [3.67, 6.733, 8.503], [8.247, 2.543, 9.612], [10.14, 7.21, 0.259]], "Zr": [[0.124, 10.182, 5.005], [6.006, 1.419, 0.97], [0.907, 0.072, 1.617], [4.127, 8.71, 0.991], [6.08, 4.511, 3.108], [1.96, 10.45, 9.104], [8.392, 7.495, 4.616], [6.321, 5.462, 6.461], [4.78, 2.537, 5.595], [8.543, 3.815, 0.689], [2.738, 7.534, 7.001], [0.805, 5.337, 1.276], [4.531, 7.123, 4.085]]}}, "structure_relaxed_by_dft": {"cubic_cell_side_angstrom": 10.59, "positions_angstrom": {"Ge": [[3.345, 10.415, 6.099], [7.502, 7.93, 8.057], [8.811, 8.162, 1.059], [3.232, 2.796, 2.236], [10.468, 5.315, 6.988], [1.635, 7.603, 3.465], [10.349, 7.567, 9.12], [1.633, 2.541, 6.146], [7.132, 10.581, 6.015], [10.212, 4.171, 4.238], [3.425, 5.824, 9.935], [6.53, 6.169, 10.54], [6.861, 3.214, 8.557]], "Hf": [[5.385, 10.557, 8.76], [3.7, 2.638, 8.536], [8.593, 1.627, 3.147], [9.031, 0.64, 9.952], [5.701, 10.006, 3.486], [9.115, 2.148, 6.786]], "O": [[6.01, 0.924, 4.907], [8.681, 0.526, 5.304], [2.047, 6.467, 0.162], [8.953, 2.979, 4.711], [3.133, 3.438, 6.624], [2.253, 1.36, 2.164], [4.342, 2.917, 3.627], [0.568, 0.705, 10.271], [1.169, 8.446, 8.601], [3.647, 0.801, 9.619], [9.625, 0.719, 8.087], [8.939, 8.663, 8.784], [0.104, 3.574, 7.133], [3.603, 9.47, 7.678], [0.282, 1.425, 5.884], [10.175, 4.486, 10.546], [7.931, 3.965, 7.298], [1.748, 9.55, 6.087], [5.63, 2.103, 9.371], [3.202, 4.136, 9.663], [9.659, 6.161, 8.304], [4.244, 9.446, 4.864], [4.974, 8.997, 9.874], [1.227, 3.648, 4.681], [7.161, 1.414, 7.199], [9.502, 9.744, 0.822], [5.523, 8.221, 2.638], [7.227, 5.415, 1.521], [9.695, 5.553, 5.332], [4.751, 10.579, 1.747], [2.537, 7.182, 4.909], [9.759, 4.216, 2.542], [4.578, 2.793, 1.103], [2.299, 9.529, 0.497], [0.51, 6.384, 3.024], [7.205, 0.337, 2.497], [6.511, 6.622, 8.692], [3.091, 7.675, 2.51], [7.338, 7.763, 0.207], [2.857, 1.325, 5.21], [7.708, 7.008, 6.57], [2.147, 4.087, 1.878], [7.067, 9.113, 4.841], [7.002, 0.177, 10.144], [1.005, 9.222, 3.288], [5.364, 3.768, 7.552], [4.417, 5.454, 3.073], [9.793, 8.514, 5.491], [7.076, 2.858, 2.182], [10.316, 0.688, 3.242], [6.653, 6.184, 4.362], [8.714, 7.834, 2.732], [4.566, 1.035, 7.067], [6.674, 9.438, 7.459], [9.162, 1.832, 1.167], [6.878, 4.46, 9.947], [1.4, 6.092, 7.053], [4.799, 6.409, 0.376], [6.209, 3.886, 5.078], [4.691, 6.609, 6.124], [1.997, 1.579, 7.873], [3.684, 6.7, 8.494], [8.259, 2.529, 9.547], [10.124, 7.195, 0.275]], "Zr": [[0.124, 10.178, 4.996], [6.012, 1.408, 0.969], [0.908, 0.071, 1.61], [4.115, 8.678, 0.984], [6.08, 4.513, 3.095], [1.938, 10.443, 9.074], [8.388, 7.473, 4.618], [6.318, 5.446, 6.451], [4.771, 2.538, 5.576], [8.53, 3.796, 0.666], [2.748, 7.515, 7.001], [0.79, 5.335, 1.27], [4.518, 7.113, 4.088]]}}, "run_times": ["melt and quench on the learned potential PET-MAD-S 1.6 (with VASP's single points, to correct its pressure), 6 runs (96 to 99 atoms): 3,349 to 8,182 s each on 4 vCPUs (AMD EPYC, Intel Xeon).", "r²SCAN+rVV10 relaxation in VASP, 6 runs (96 to 99 atoms): 535 to 903 s each on 16 vCPUs (AMD EPYC).", "r²SCAN response to a field in VASP, 4 runs (96 to 99 atoms): 1,412 to 2,053 s each on 16 vCPUs (AMD EPYC).", "r²SCAN+rVV10 force constants in VASP, 4 runs (96 to 99 atoms): 1,031 to 1,836 s each on 16 vCPUs (AMD EPYC).", "r²SCAN+rVV10 elastic constants in VASP, 6 runs (96 to 99 atoms): 1,391 to 2,886 s each on 16 vCPUs (AMD EPYC, Intel Xeon).", "HSE06 levels in VASP, 4 runs (96 to 99 atoms): 290 to 626 s each on 16 vCPUs (AMD EPYC, Intel Xeon).", "r²SCAN optical spectrum in VASP, 4 runs (96 to 99 atoms): 887 to 1,224 s each on 16 vCPUs (AMD EPYC)."]}